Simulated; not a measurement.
{"formula": "RbCmCl4", "space_group": "P-1", "property": "refractive index and optical absorption", "method": {"name": "r²SCAN+rVV10 by independent particles, moved to HSE06's gap, without excitons, local fields, phonons or spin–orbit coupling", "program": "dft", "known_error": "We have no test on magnets, and in our tests on 54 other crystals with direct gaps over 1.2 eV, it missed the refractive index measured below the gap by 3% on average."}, "notes": ["In a magnet one shift for all transitions is crude, and those within an ion's own shell, which colour many such crystals, are missing. If p, d or f levels of Cm form a band edge, spin–orbit coupling mixes them, which can brighten a weak or forbidden transition, though not one that parity forbids. r²SCAN+rVV10 misplaces the f levels of Cm, so the transitions from or to them are unreliable.", "Spin–orbit coupling, which is left out, narrows the band gap by an estimated 0.47 eV, and may move the onsets by as much.", "The onsets share the error of HSE06's gap. We have no test on such magnets, and in our tests on four magnetic dioxides of actinides HSE06 missed the measured gap by 0.3 eV on average.", "Coordinates of k are in the reciprocal axes of the conventional cell.", "The remaining notes are on the crystal's structure and ground state.", "Rough estimates, from structures that learned potentials relaxed, put some other structures of this formula higher, and DFT didn't calculate them.", "Nearly all the compounds of Cm from which the hull is built are copies of like elements' compounds, so a missing competing phase is likelier than usual.", "The gap of a halide in r²SCAN+rVV10 is typically 25 to 35% too narrow, by our tests.", "With spin–orbit coupling a gap in r²SCAN+rVV10 is usually too narrow, so it needn't be nearer the real one than the gap without.", "r²SCAN+rVV10 can choose the wrong magnetic order, or give one to a crystal that really has none."], "values": {"refractive_index_at_long_wavelengths": 1.73, "electronic_permittivity": 2.99, "refractive_index_at_589_nm": 1.75, "refractive_index_at_589_nm_by_polarisation": {"at 29° from b": 1.73, "at 39° from a": 1.75, "at 14° from c": 1.77}, "birefringence_at_long_wavelengths": 0.034, "birefringence_at_589_nm": 0.036, "abbe_number": 49, "onset_of_direct_absorption_at_1_per_μm_eV": 6.03, "onset_above_band_gap_eV": 0.12, "onset_of_direct_absorption_at_10_per_μm_eV": 6.15, "direct_absorption_at_589_nm_per_μm": 0, "efficiency_of_an_ideal_solar_cell_0.5_μm_thick_by_direct_absorption_percent": 0.0}, "structure": {"cell": {"a": 6.454, "b": 6.811, "c": 8.01, "alpha": 90, "beta": 93.73, "gamma": 98.89}, "sites": [["Rb", "2i", 0.2268, 0.2791, 0.0426], ["Cm", "2i", 0.1987, 0.7931, 0.4432], ["Cl", "2i", 0.0916, -0.0007, 0.7159], ["Cl", "2i", 0.1096, 0.5094, 0.6919], ["Cl", "2i", 0.3275, 0.764, 0.1325], ["Cl", "2i", 0.4076, 0.2047, 0.4172]], "relaxed_in": "r²SCAN+rVV10", "starting_structure": "a guess, made by putting other elements into another crystal's structure, with its cell estimated from like compounds, by learned potentials and a fit to DFT's volumes"}, "ground_state": {"method": "r²SCAN+rVV10", "program": "dft", "energy_above_hull_meV_per_atom": 22, "magnetic_order": "antiferromagnetic"}, "notes_on_the_results": {"notes": ["Every transition is moved up by 1.82 eV, which makes the least direct gap 5.97 eV, as in HSE06. The band gap in HSE06 is 5.91 eV, and without phonons nothing is absorbed between the two.", "The transition across r²SCAN+rVV10's least direct gap, at a point near k = (0.07, 0.01, 0.45), is weak: its Kane energy 2|p|²/m is 0.01 eV, as a mean over polarisations. The first transition at that point whose mean Kane energy is 1 eV or more lies 2.53 eV higher.", "The polarisations' onsets lie close together: their spread, from where one reaches 1 per μm to where all do, is 0.02 eV.", "Up to 13 eV, the mean ε₂, smoothed by 0.1 eV, has peaks of 1.1 at 6.5 eV, 2.5 at 7.8 eV, 3.8 at 9.0 eV and 4.1 at 10.9 eV."]}, "run_times": {"this_property": ["HSE06 single point with band energies (12 atoms, 18 k-points, bands at 8 k-points, spin-polarised): 2.9 min on 16 vCPUs (AMD EPYC).", "r²SCAN+rVV10 single point with independent-particle optics, 2 runs (12 atoms, 120 k-points, spin-polarised): 1.8 min (1 k-point for the optics, 55 empty bands) and 18 min (86 empty bands, k·p interpolation between the k-points) on 16 vCPUs (Intel Xeon).", "Together these used 6.1 vCPU-hours."]}}